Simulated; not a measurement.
{"property": "adsorption energy", "adsorbate": "MoOCl4", "adsorbate_name": "tetrachlorooxomolybdenum", "adsorbate_formula": "Cl4MoO", "surface": "bare W(110)", "series": ["Adsorption of compounds of Mo on bare W(110), changing the ligands", "Adsorption of MoOCl4 on the close-packed faces of bare metals, changing the metal", "Adsorption of MoOCl4 on the metals, nitrides and oxides that meet in selective deposition, changing the surface"], "definition": "The energy of the slab with one adsorbate, less those of the relaxed clean slab and the free adsorbate, so that a negative one means binding. It has no zero-point, thermal or spin–orbit term.", "method": "Plane-wave PAW DFT, with a dipole correction and Gaussian smearing of 0.2 eV, extrapolated to none. r²SCAN+rVV10 relaxed the slabs at a cutoff of 570 eV with a Γ-centred 3×3 mesh. rev-vdW-DF2 and vdW-DF2 each relaxed the lowest structure and its references again, with no search of its own (so a looser form may be lower in it) and with the slab scaled to its own lattice, at 510 eV (570 for vdW-DF2). The free adsorbate is in a box, at Γ with 0.01 eV of smearing. The DFT code's cutoffs are the middle of a smooth edge, and its single points have its search for lower electronic states. The slab's runs have no spin, and that with the adsorbate was tested for a magnetic state.", "slab": "The slab was cut from the bulk crystal, with 4 atomic layers. The lowest 2 are held at the bulk's places. Its cell has 64 W, and one adsorbate on one side, which is 0.88 per nm².", "search": "The learned potential PET-MAD with D3 and another learned potential proposed poses from 208 starts and 48 further moves. DFT took a few steps in 18 trials, and went on to relax 9. The search was for the whole molecule, and didn't look for its reactions, whose products may lie much lower. Starts were put in contact, so a barrier may lie between the gas and a structure here.", "known_errors": "Against 21 measured energies of atoms, CH₃, CO and NO on late transition metals, most at a higher coverage than ours, r²SCAN+rVV10 failed our check. It missed them by 0.55 eV on average (23% of their mean), always binding too strongly, and changes between like cases by 0.14 eV (38%). The other methods' errors in the energies were 20% in rev-vdW-DF2, 8% in vdW-DF2 and 8% in RPBE. For CO and NO alone r²SCAN+rVV10's error was 51%, and it put CO on another site on 4 of 5 metals where it is measured on top. None of those adsorbates had Cl or Mo. Against the RPA on its own structures, on Cu, Ru, Mo and TiN, r²SCAN+rVV10 bound molecules more strongly by 0.42 eV on average (44%, in 38 cases), and atoms and radicals by 0.45 eV (12%, in 17). rev-vdW-DF2 did so by 21% and 13%. In 70 random cases, two searches that were at least as thorough as this one differed by over 0.05 eV in five (by up to 1.2 eV, or about 50%), and in a sixth only one of them found a minimum with the molecule whole. So a lower structure is missed in a few per cent or more. In 25 cases, 1.3 to 2 times the area moved the energy by 0.02 eV on average (1%), and 0.19 at most. On ten metallic faces two more held layers moved CO's and O's energies by 0.06 eV on average (2%), and by 0.13 at most.", "outcome": "No start stayed whole when DFT relaxed it, even one that began with no bond to the surface, so there is no value for the whole adsorbate. The rest is for the lowest product of those starts or of the same at other sites, which needn't be the lowest that there is.", "energy_of_that_product_eV": {"r²SCAN+rVV10": -8.49, "rev-vdW-DF2": -7.7, "vdW-DF2": -6.13}, "in_r²SCAN+rVV10": {"geometry": {"about": "A bond here is a distance within 0.4 Å of the sum of two covalent radii, or 0.3 Å with H.", "binding": "It is split into Cl2Mo (bonded to the surface's W), O (bonded to the surface's W) and 2 × Cl (bonded to the surface's W). Within the adsorbate 1 Mo–O and 2 Mo–Cl bonds opened.", "bonds_to_the_surface": {"adsorbate Mo (which had bonds to 4 Cl and 1 O) to surface W": {"ang": [2.44, 2.45, 3.16, 3.21], "bond_index_ICOBI": [1.23, 1.23, 0.26, 0.23]}, "adsorbate O (which had bonds to 1 Mo) to surface W": {"ang": [2.03, 2.05, 2.09], "bond_index_ICOBI": [0.56, 0.53, 0.45]}, "adsorbate Cl (which had bonds to 1 Mo) to surface W": {"ang": [2.46, 2.47, 2.54, 2.55, 2.58, 2.6, 2.61, 2.62], "bond_index_ICOBI": [0.38, 0.36, 0.37, 0.37, 0.3, 0.27, 0.27, 0.27]}}, "height_of_its_lowest_O_over_the_outermost_W_ang": 1.22, "its_most_changed_bonds_free_and_adsorbed_ang": {"Mo–Cl": [[2.289, 2.404], [2.289, 2.401]]}, "largest_move_in_the_slab_but_for_H_ang": {"W": 0.15}}, "rVV10's_term_within_the_whole_eV": -0.94, "bader_charges_e": {"net_on_the_adsorbate's_atoms": -3.13, "at_its_closest_bonds_before_and_after": {"adsorbate O (which had bonds to 1 Mo)": [-0.65, -1.16], "adsorbate Cl (which had bonds to 1 Mo)": [-0.44, -0.63], "adsorbate Mo (which had bonds to 4 Cl and 1 O)": [2.39, 0.52], "surface W": [-0.06, 0.0]}}, "dipole_of_the_free_adsorbate_debye": 0.21, "work_function_clean_and_covered_eV": [4.99, 4.6], "d_band_centre_of_the_clean_site_from_the_fermi_level_eV": {"W": 0.0}, "other_relaxed_structures": [{"binding": "It is split into Cl2Mo (bonded to the surface's W), O (bonded to the surface's W) and 2 × Cl (bonded to the surface's W). Within the adsorbate 1 Mo–O and 2 Mo–Cl bonds opened.", "energy_from_the_same_zero_eV": -8.29}], "structure": {"about": "In Å, from the slab's nearest atom, with z along the outward normal.", "cell_ang": [[10.951, 0.0, 0.0], [-3.65, 10.325, 0.0], [0.0, 0.0, 28.0]], "adsorbate": ["Mo -4.16 3.91 1.93", "O -1.33 -0.95 1.19", "Cl -4.34 -0.85 1.88", "Cl -6.22 2.87 2.59", "Cl -2.17 5.07 2.62", "Cl 0.64 3.43 1.88"], "nearest_atoms_of_the_slab": ["W 0.00 0.00 0.00", "W -1.79 -2.55 -0.01", "W -2.75 0.02 0.01", "W -4.58 5.24 -0.07", "W -3.61 2.57 -0.04", "W 1.88 2.54 -0.05", "W -5.54 0.05 -0.08", "W -6.37 2.61 0.07", "W -1.87 5.19 0.09", "W -4.52 -2.58 -0.02", "W 0.91 5.20 -0.03", "W -0.92 2.58 -0.05", "W 0.99 -2.60 -0.11", "W -0.92 -1.26 -2.21", "W -7.28 5.24 -0.07"]}}, "as_the_other_functionals_relaxed_it": {"rev-vdW-DF2": {"lattice_longer_by_percent": 0.3, "bond_from_its_Mo_to_W_ang": 2.45}, "vdW-DF2": {"lattice_longer_by_percent": 2.7, "bond_from_its_Mo_to_W_ang": 2.51}}, "orbital_levels_from_the_vacuum_eV": {"about": "An empty level within 1.2 eV of the vacuum is left out.", "r²SCAN+rVV10": {"free_adsorbate": {"highest_filled": -7.88, "lowest_empty": -6.22}}}, "runs_below": "They are those on the slab with its adsorbate, and any that ran out of memory. The references' had like inputs, and are left out with their warnings. The first steps were stopped after six on purpose, which the DFT code can call a failure.", "run_times": ["relaxations with a learned potential, and not DFT (70 atoms): 31 s on one shared H100.", "search for poses with the learned potential PET-MAD-S 1.6.0 and D3 (70 atoms): 878 s on 16 vCPUs (AMD EPYC).", "r²SCAN+rVV10 first steps from several poses in the DFT code, 5 runs (70 atoms): 605 to 1,605 s each on 8 vCPUs (AMD EPYC).", "r²SCAN+rVV10 relaxation, 7 runs (70 atoms): 318 to 2,761 s each on 8 vCPUs (AMD EPYC).", "r²SCAN+rVV10 single point (70 atoms): 1,309 s on 16 vCPUs (AMD EPYC).", "r²SCAN+rVV10 single point (70 atoms): 434 s on 8 vCPUs (AMD EPYC).", "run in the DFT code that needed more memory: 329 s on 8 vCPUs (AMD EPYC).", "rev-vdW-DF2 relaxation (70 atoms): 320 s on 8 vCPUs (AMD EPYC).", "rev-vdW-DF2 single point (70 atoms): 137 s on 8 vCPUs (AMD EPYC).", "vdW-DF2 relaxation (70 atoms): 460 s on 8 vCPUs (AMD EPYC).", "vdW-DF2 single point (70 atoms): 66 s on 16 vCPUs (AMD EPYC)."]}